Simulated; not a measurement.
{"material": "amorphous Ta₀.₇Ga₀.₃O₂.₂ on GaN", "family": "amorphous insulators on GaN and silicon carbide", "design": {"channel": "GaN", "host": "Ta", "guest": "Ga", "share": 0.3, "nitrogen": 0}, "what": "one periodic stack of amorphous Ta₀.₇Ga₀.₃O₂.₂ and GaN(0001), with two interfaces", "formula": "Ga130Ta24H18N120O84", "method": "Quenched from the melt with the learned potential PET-MAD, and partly relaxed in r²SCAN with the channel's inner planes held. The barriers use this stack's line-up, HSE06 edges for the channel, and dielectric-dependent PBE0 edges for the vibrating glass. The channel is two mirrored halves, whose backs are capped with hydrogen and face each other across a gap.", "check_against_measurements": {"summary": "Barriers for holes were compared with 18 photoemission values from three groups, mostly of simple oxides on GaN. A change of insulator within one group's values was 0.63 eV off, against 1.03 eV for predicting no change, but among the metal oxides alone it was hardly better than predicting no change. Barriers for electrons failed the same check (1.6 eV off, no better than no change), and oxynitrides, the interface's own dipole and the other properties are unchecked.", "properties": {"barrier for holes": {"bar": "missed, with an error in a change of 0.63 eV, where 0.5 was allowed and predicting no change gives 1.03", "least_change_taken_as_resolved": "0.65 eV"}}, "failed": {"barrier for electrons": "an error in a change of 1.63 eV, against a bar of 0.50 and 1.60 for predicting no change"}}, "known_limit": "Against 12 measured cases on GaN and SiC, ten of this method's conduction edges were within about 0.8 eV, as often high as low. MgO's was about 3 eV too low, and that of an oxide of Al and Ti 1.5 eV too high. So a change in the barrier for electrons between insulators was no better than predicting none.", "caveats": ["By our own rule, a cell is partly crystallised if its cations' strongest Bragg peak is over half a perfect crystal's. Glassy ones have 0.15 to 0.4 of it, and some lie between.", "The hybrid's gaps of these glasses can miss those of real films by about 2 eV either way. Silica's is 9.9 eV against a measured 8.9 (Afanas'ev and Stesmans, 2000), and MgO's barriers on GaN are 2.3 eV for holes and 0.1 for electrons, against a measured 1.2 and 2.8 (Supardan and colleagues, 2019)."], "against_photoemission": "This very pair wasn't compared. In the check's Ta₂O₅ on GaN, the insulator's conduction edge over the channel's valence edge is 0.78 eV above one group's measured value, and the barrier for holes is 0.44 eV above one group's measured value. This design may miss by another amount.", "quench_ps": 13.8, "partly_crystallised": false, "strongest_bragg_peak_of_the_cations": 0.292, "barriers_ev": {"electrons": 1.834, "holes": 1.066}, "r2scan_gap_at_one_k_point_ev": 2.118, "largest_force_left_ev_angstrom": 0.27, "structure_from_learned_potential": {"lattice_angstrom": [[9.567, 5.524, 0.0], [-9.567, 5.524, 0.0], [0.0, 0.0, 46.08]], "sites_fractional": [["Ga", 0.0, 0.5028, 0.6091], ["Ga", 0.1705, 0.8375, 0.6089], ["Ga", 0.0011, 0.004, 0.6061], ["Ga", 0.1705, 0.3343, 0.6077], ["Ga", 0.3328, 0.6683, 0.6062], ["Ga", 0.3305, 0.1652, 0.6076], ["Ga", 0.5035, 0.5024, 0.6068], ["Ga", 0.6691, 0.8306, 0.61], ["Ga", 0.5009, 0.0055, 0.6098], ["Ga", 0.6709, 0.3339, 0.6101], ["Ga", 0.8404, 0.6699, 0.6081], ["Ga", 0.8323, 0.1662, 0.6073], ["N", 0.1657, 0.6691, 0.5947], ["N", 0.3363, 0.0017, 0.5943], ["N", 0.1676, 0.1693, 0.5934], ["N", 0.3351, 0.501, 0.5935], ["N", 0.5038, 0.8381, 0.5965], ["N", 0.5019, 0.3326, 0.5962], ["N", 0.6717, 0.6678, 0.5946], ["N", 0.8313, 0.9987, 0.5941], ["N", 0.6661, 0.1677, 0.5946], ["N", 0.8326, 0.5001, 0.5945], ["N", 0.0043, 0.8376, 0.5942], ["N", 0.0024, 0.3349, 0.5959], ["Ga", 0.1658, 0.667, 0.5524], ["Ga", 0.3338, 0.9998, 0.5524], ["Ga", 0.1669, 0.1671, 0.5516], ["Ga", 0.3334, 0.4997, 0.5518], ["Ga", 0.5015, 0.835, 0.5531], ["Ga", 0.5009, 0.3331, 0.5529], ["Ga", 0.6679, 0.6675, 0.5524], ["Ga", 0.8326, 0.9994, 0.5522], ["Ga", 0.666, 0.1668, 0.5525], ["Ga", 0.8328, 0.4997, 0.5526], ["Ga", 0.0007, 0.8335, 0.5522], ["Ga", 0.0004, 0.3338, 0.5528], ["N", 0.0, 0.5, 0.5386], ["N", 0.1667, 0.8333, 0.5386], ["N", 0.0, 0.0, 0.5386], ["N", 0.1667, 0.3333, 0.5386], ["N", 0.3333, 0.6667, 0.5386], ["N", 0.3333, 0.1667, 0.5386], ["N", 0.5, 0.5, 0.5386], ["N", 0.6667, 0.8333, 0.5386], ["N", 0.5, 0.0, 0.5386], ["N", 0.6667, 0.3333, 0.5386], ["N", 0.8333, 0.6667, 0.5386], ["N", 0.8333, 0.1667, 0.5386], ["Ga", 0.0, 0.5, 0.4962], ["Ga", 0.1667, 0.8333, 0.4962], ["Ga", 0.0, 0.0, 0.4962], ["Ga", 0.1667, 0.3333, 0.4962], ["Ga", 0.3333, 0.6667, 0.4962], ["Ga", 0.3333, 0.1667, 0.4962], ["Ga", 0.5, 0.5, 0.4962], ["Ga", 0.6667, 0.8333, 0.4962], ["Ga", 0.5, 0.0, 0.4962], ["Ga", 0.6667, 0.3333, 0.4962], ["Ga", 0.8333, 0.6667, 0.4962], ["Ga", 0.8333, 0.1667, 0.4962], ["N", 0.1667, 0.6667, 0.4823], ["N", 0.3333, 1.0, 0.4823], ["N", 0.1667, 0.1667, 0.4823], ["N", 0.3333, 0.5, 0.4823], ["N", 0.5, 0.8333, 0.4823], ["N", 0.5, 0.3333, 0.4823], ["N", 0.6667, 0.6667, 0.4823], ["N", 0.8333, 1.0, 0.4823], ["N", 0.6667, 0.1667, 0.4823], ["N", 0.8333, 0.5, 0.4823], ["N", 0.0, 0.8333, 0.4823], ["N", 1.0, 0.3333, 0.4823], ["Ga", 0.1667, 0.6667, 0.4398], ["Ga", 0.3333, 1.0, 0.4398], ["Ga", 0.1667, 0.1667, 0.4398], ["Ga", 0.3333, 0.5, 0.4398], ["Ga", 0.5, 0.8333, 0.4398], ["Ga", 0.5, 0.3333, 0.4398], ["Ga", 0.6667, 0.6667, 0.4398], ["Ga", 0.8333, 1.0, 0.4398], ["Ga", 0.6667, 0.1667, 0.4398], ["Ga", 0.8333, 0.5, 0.4398], ["Ga", 0.0, 0.8333, 0.4398], ["Ga", 1.0, 0.3333, 0.4398], ["N", 0.0, 0.5, 0.4259], ["N", 0.1667, 0.8333, 0.4259], ["N", 0.0, 0.0, 0.4259], ["N", 0.1667, 0.3333, 0.4259], ["N", 0.3333, 0.6667, 0.4259], ["N", 0.3333, 0.1667, 0.4259], ["N", 0.5, 0.5, 0.4259], ["N", 0.6667, 0.8333, 0.4259], ["N", 0.5, 0.0, 0.4259], ["N", 0.6667, 0.3333, 0.4259], ["N", 0.8333, 0.6667, 0.4259], ["N", 0.8333, 0.1667, 0.4259], ["Ga", 0.0, 0.5, 0.3834], ["Ga", 0.1667, 0.8333, 0.3834], ["Ga", 0.0, 0.0, 0.3834], ["Ga", 0.1667, 0.3333, 0.3834], ["Ga", 0.3333, 0.6667, 0.3834], ["Ga", 0.3333, 0.1667, 0.3834], ["Ga", 0.5, 0.5, 0.3834], ["Ga", 0.6667, 0.8333, 0.3834], ["Ga", 0.5, 0.0, 0.3834], ["Ga", 0.6667, 0.3333, 0.3834], ["Ga", 0.8333, 0.6667, 0.3834], ["Ga", 0.8333, 0.1667, 0.3834], ["N", 0.1667, 0.6667, 0.3696], ["N", 0.3333, 1.0, 0.3696], ["N", 0.1667, 0.1667, 0.3696], ["N", 0.3333, 0.5, 0.3696], ["N", 0.5, 0.8333, 0.3696], ["N", 0.5, 0.3333, 0.3696], ["N", 0.6667, 0.6667, 0.3696], ["N", 0.8333, 1.0, 0.3696], ["N", 0.6667, 0.1667, 0.3696], ["N", 0.8333, 0.5, 0.3696], ["N", 0.0, 0.8333, 0.3696], ["N", 1.0, 0.3333, 0.3696], ["H", 0.3333, 1.0, 0.3474], ["H", 0.1667, 0.1667, 0.3474], ["H", 0.3333, 0.5, 0.3474], ["H", 0.5, 0.8333, 0.3474], ["H", 0.6667, 0.6667, 0.3474], ["H", 0.6667, 0.1667, 0.3474], ["H", 0.8333, 0.5, 0.3474], ["H", 0.0, 0.8333, 0.3474], ["H", 1.0, 0.3333, 0.3474], ["Ga", 0.0051, 0.5029, 0.0006], ["Ga", 0.1692, 0.8388, 0.0005], ["Ga", 0.9983, 0.0005, 0.0011], ["Ga", 0.1678, 0.3355, 0.0015], ["Ga", 0.3367, 0.6682, 0.0008], ["Ga", 0.336, 0.173, 0.0008], ["Ga", 0.504, 0.502, 0.0003], ["Ga", 0.6656, 0.8286, 0.9968], ["Ga", 0.4978, 0.002, 0.997], ["Ga", 0.6702, 0.3348, 0.9992], ["Ga", 0.8326, 0.6674, 0.0011], ["Ga", 0.8353, 0.169, 0.9991], ["N", 0.1699, 0.6719, 0.0138], ["N", 0.3354, 0.0042, 0.0138], ["N", 0.166, 0.1671, 0.0143], ["N", 0.3366, 0.5003, 0.0144], ["N", 0.5032, 0.8377, 0.0121], ["N", 0.505, 0.3356, 0.0142], ["N", 0.6676, 0.6682, 0.0147], ["N", 0.8292, 0.9988, 0.0128], ["N", 0.6667, 0.1658, 0.0125], ["N", 0.8362, 0.5014, 0.0135], ["N", 0.0003, 0.8346, 0.0143], ["N", 0.9999, 0.3342, 0.0149], ["Ga", 0.1671, 0.6674, 0.0563], ["Ga", 0.3343, 0.0006, 0.056], ["Ga", 0.1667, 0.1666, 0.0565], ["Ga", 0.3342, 0.4999, 0.0565], ["Ga", 0.5015, 0.8348, 0.0552], ["Ga", 0.5011, 0.3339, 0.0563], ["Ga", 0.6667, 0.6673, 0.0564], ["Ga", 0.8319, 0.9994, 0.0556], ["Ga", 0.6664, 0.1661, 0.0554], ["Ga", 0.8335, 0.4999, 0.0561], ["Ga", 0.0002, 0.8335, 0.0565], ["Ga", 0.9995, 0.333, 0.0566], ["N", 0.0, 0.5, 0.0703], ["N", 0.1667, 0.8333, 0.0703], ["N", 0.0, 0.0, 0.0703], ["N", 0.1667, 0.3333, 0.0703], ["N", 0.3333, 0.6667, 0.0703], ["N", 0.3333, 0.1667, 0.0703], ["N", 0.5, 0.5, 0.0703], ["N", 0.6667, 0.8333, 0.0703], ["N", 0.5, 0.0, 0.0703], ["N", 0.6667, 0.3333, 0.0703], ["N", 0.8333, 0.6667, 0.0703], ["N", 0.8333, 0.1667, 0.0703], ["Ga", 0.0, 0.5, 0.1127], ["Ga", 0.1667, 0.8333, 0.1127], ["Ga", 0.0, 0.0, 0.1127], ["Ga", 0.1667, 0.3333, 0.1127], ["Ga", 0.3333, 0.6667, 0.1127], ["Ga", 0.3333, 0.1667, 0.1127], ["Ga", 0.5, 0.5, 0.1127], ["Ga", 0.6667, 0.8333, 0.1127], ["Ga", 0.5, 0.0, 0.1127], ["Ga", 0.6667, 0.3333, 0.1127], ["Ga", 0.8333, 0.6667, 0.1127], ["Ga", 0.8333, 0.1667, 0.1127], ["N", 0.1667, 0.6667, 0.1266], ["N", 0.3333, 1.0, 0.1266], ["N", 0.1667, 0.1667, 0.1266], ["N", 0.3333, 0.5, 0.1266], ["N", 0.5, 0.8333, 0.1266], ["N", 0.5, 0.3333, 0.1266], ["N", 0.6667, 0.6667, 0.1266], ["N", 0.8333, 1.0, 0.1266], ["N", 0.6667, 0.1667, 0.1266], ["N", 0.8333, 0.5, 0.1266], ["N", 0.0, 0.8333, 0.1266], ["N", 1.0, 0.3333, 0.1266], ["Ga", 0.1667, 0.6667, 0.1691], ["Ga", 0.3333, 1.0, 0.1691], ["Ga", 0.1667, 0.1667, 0.1691], ["Ga", 0.3333, 0.5, 0.1691], ["Ga", 0.5, 0.8333, 0.1691], ["Ga", 0.5, 0.3333, 0.1691], ["Ga", 0.6667, 0.6667, 0.1691], ["Ga", 0.8333, 1.0, 0.1691], ["Ga", 0.6667, 0.1667, 0.1691], ["Ga", 0.8333, 0.5, 0.1691], ["Ga", 0.0, 0.8333, 0.1691], ["Ga", 1.0, 0.3333, 0.1691], ["N", 0.0, 0.5, 0.183], ["N", 0.1667, 0.8333, 0.183], ["N", 0.0, 0.0, 0.183], ["N", 0.1667, 0.3333, 0.183], ["N", 0.3333, 0.6667, 0.183], ["N", 0.3333, 0.1667, 0.183], ["N", 0.5, 0.5, 0.183], ["N", 0.6667, 0.8333, 0.183], ["N", 0.5, 0.0, 0.183], ["N", 0.6667, 0.3333, 0.183], ["N", 0.8333, 0.6667, 0.183], ["N", 0.8333, 0.1667, 0.183], ["Ga", 0.0, 0.5, 0.2255], ["Ga", 0.1667, 0.8333, 0.2255], ["Ga", 0.0, 0.0, 0.2255], ["Ga", 0.1667, 0.3333, 0.2255], ["Ga", 0.3333, 0.6667, 0.2255], ["Ga", 0.3333, 0.1667, 0.2255], ["Ga", 0.5, 0.5, 0.2255], ["Ga", 0.6667, 0.8333, 0.2255], ["Ga", 0.5, 0.0, 0.2255], ["Ga", 0.6667, 0.3333, 0.2255], ["Ga", 0.8333, 0.6667, 0.2255], ["Ga", 0.8333, 0.1667, 0.2255], ["N", 0.1667, 0.6667, 0.2393], ["N", 0.3333, 1.0, 0.2393], ["N", 0.1667, 0.1667, 0.2393], ["N", 0.3333, 0.5, 0.2393], ["N", 0.5, 0.8333, 0.2393], ["N", 0.5, 0.3333, 0.2393], ["N", 0.6667, 0.6667, 0.2393], ["N", 0.8333, 1.0, 0.2393], ["N", 0.6667, 0.1667, 0.2393], ["N", 0.8333, 0.5, 0.2393], ["N", 0.0, 0.8333, 0.2393], ["N", 1.0, 0.3333, 0.2393], ["H", 0.3333, 1.0, 0.2615], ["H", 0.1667, 0.1667, 0.2615], ["H", 0.3333, 0.5, 0.2615], ["H", 0.5, 0.8333, 0.2615], ["H", 0.6667, 0.6667, 0.2615], ["H", 0.6667, 0.1667, 0.2615], ["H", 0.8333, 0.5, 0.2615], ["H", 0.0, 0.8333, 0.2615], ["H", 1.0, 0.3333, 0.2615], ["O", 0.876, 0.6833, 0.6479], ["O", 0.5199, 0.0864, 0.7051], ["O", 0.8359, 0.9798, 0.8891], ["Ta", 0.3544, 0.5161, 0.7323], ["O", 0.7247, 0.2159, 0.9095], ["Ta", 0.1758, 0.3103, 0.8803], ["O", 0.8671, 0.7518, 0.9101], ["O", 0.6164, 0.4758, 0.9139], ["Ga", 0.0076, 0.1688, 0.9442], ["O", 0.726, 0.033, 0.694], ["O", 0.4423, 0.1525, 0.9149], ["O", 0.2104, 0.4904, 0.8598], ["Ta", 0.1883, 0.5068, 0.9367], ["O", 0.8557, 0.1861, 0.9585], ["Ga", 0.6811, 0.6817, 0.6785], ["O", 0.033, 0.8965, 0.7472], ["Ga", 0.5176, 0.3264, 0.9391], ["O", 0.0716, 0.1548, 0.9082], ["Ta", 0.9421, 0.9834, 0.7309], ["O", 0.0146, 0.1214, 0.697], ["Ta", 0.6564, 0.3092, 0.8032], ["O", 0.9868, 0.7819, 0.8022], ["O", 0.7401, 0.5131, 0.7956], ["O", 0.1761, 0.0786, 0.7925], ["O", 0.8537, 0.8468, 0.6918], ["O", 0.1623, 0.8696, 0.9606], ["O", 0.1375, 0.9817, 0.6898], ["Ta", 0.6048, 0.8089, 0.7709], ["O", 0.6937, 0.8212, 0.6497], ["O", 0.4632, 0.005, 0.9575], ["O", 0.4365, 0.7386, 0.7974], ["O", 0.1785, 0.8676, 0.6484], ["O", 0.9775, 0.5023, 0.6481], ["O", 0.1137, 0.097, 0.8577], ["Ta", 0.331, 0.0154, 0.6778], ["Ta", 0.647, 0.873, 0.882], ["Ta", 0.8538, 0.3565, 0.9329], ["O", 0.0088, 0.603, 0.7038], ["O", 0.5375, 0.4965, 0.9611], ["O", 0.2383, 0.573, 0.7528], ["Ga", 0.0036, 0.8536, 0.6646], ["O", 0.6555, 0.781, 0.958], ["O", 0.8004, 0.1303, 0.6463], ["O", 0.5475, 0.9354, 0.9016], ["O", 0.8276, 0.3328, 0.8192], ["O", 0.5029, 0.5276, 0.6465], ["Ta", 0.1439, 0.8983, 0.7817], ["Ta", 0.3512, 0.5226, 0.6672], ["O", 0.151, 0.3313, 0.9616], ["Ga", 0.834, 0.9923, 0.6682], ["O", 0.7542, 0.8991, 0.7422], ["Ta", 0.7773, 0.6699, 0.8201], ["O", 0.6005, 0.9826, 0.7814], ["O", 0.5932, 0.5985, 0.8331], ["Ga", 0.2489, 0.6797, 0.7879], ["Ga", 0.5578, 0.0789, 0.9231], ["O", 0.297, 0.1425, 0.6469], ["O", 0.3601, 0.811, 0.8526], ["Ta", 0.6725, 0.6478, 0.9337], ["O", 0.5623, 0.1117, 0.824], ["O", 0.2554, 0.5737, 0.7009], ["Ta", 0.9045, 0.6307, 0.8798], ["Ta", 0.4991, 0.0298, 0.7472], ["O", 0.8876, 0.8016, 0.8555], ["Ta", 0.1965, 0.1865, 0.6787], ["O", 0.6982, 0.3251, 0.6499], ["Ta", 0.849, 0.4899, 0.6765], ["O", 0.2893, 0.3687, 0.6981], ["O", 0.135, 0.5862, 0.8179], ["O", 0.7988, 0.3203, 0.6975], ["O", 0.3181, 0.6432, 0.6455], ["O", 0.1252, 0.9549, 0.9128], ["O", 0.2075, 0.3354, 0.6481], ["O", 0.0179, 0.4927, 0.9606], ["O", 0.3203, 0.6336, 0.9619], ["O", 0.3474, 0.1976, 0.9608], ["Ga", 0.2948, 0.0317, 0.9397], ["O", 0.2981, 0.8755, 0.8013], ["O", 0.0117, 0.3601, 0.915], ["O", 0.3112, 0.3754, 0.8094], ["O", 0.2827, 0.3478, 0.7523], ["O", 0.2765, 0.8459, 0.6995], ["O", 0.9884, 0.0013, 0.9603], ["O", 0.0507, 0.3102, 0.7989], ["O", 0.2743, 0.4349, 0.9123], ["O", 0.9992, 0.0143, 0.6465], ["O", 0.7194, 0.5426, 0.6886], ["O", 0.1474, 0.7323, 0.7585], ["O", 0.3444, 0.3374, 0.8676], ["O", 0.3529, 0.1791, 0.6969], ["Ta", 0.0087, 0.3916, 0.8323], ["Ta", 0.1953, 0.6568, 0.8671], ["O", 0.8801, 0.517, 0.9128], ["O", 0.4573, 0.8429, 0.7404], ["O", 0.8406, 0.6855, 0.9608], ["O", 0.0179, 0.132, 0.7555], ["O", 0.5008, 0.619, 0.6966], ["Ta", 0.1849, 0.683, 0.7211], ["Ga", 0.9954, 0.844, 0.9437], ["Ga", 0.4502, 0.4201, 0.8362], ["O", 0.9893, 0.5108, 0.8638], ["O", 0.6236, 0.8968, 0.8422], ["O", 0.4921, 0.0402, 0.6508], ["O", 0.6826, 0.3319, 0.9585], ["O", 0.0028, 0.2561, 0.8571], ["O", 0.7805, 0.5396, 0.8504], ["Ta", 0.0047, 0.9661, 0.8828], ["O", 0.0939, 0.7624, 0.8712], ["O", 0.6014, 0.704, 0.8997], ["O", 0.729, 0.7891, 0.7951], ["O", 0.509, 0.3072, 0.8208], ["Ta", 0.6785, 0.1545, 0.6768], ["Ta", 0.4848, 0.9234, 0.821], ["Ta", 0.1739, 0.2506, 0.7856], ["O", 0.6102, 0.2175, 0.7668], ["O", 0.3303, 0.0087, 0.753], ["O", 0.2184, 0.6475, 0.9069], ["O", 0.5159, 0.6238, 0.7536]]}, "structure_after_r2scan": {"lattice_angstrom": [[9.567, 5.524, 0.0], [-9.567, 5.524, 0.0], [0.0, 0.0, 46.08]], "sites_fractional": [["Ga", 0.9986, 0.5021, 0.6099], ["Ga", 0.1687, 0.8369, 0.6096], ["Ga", 0.9993, 0.0031, 0.6063], ["Ga", 0.169, 0.3338, 0.6078], ["Ga", 0.3312, 0.6677, 0.6068], ["Ga", 0.3286, 0.1644, 0.6082], ["Ga", 0.5018, 0.5025, 0.6077], ["Ga", 0.6675, 0.8305, 0.6103], ["Ga", 0.4988, 0.0049, 0.6103], ["Ga", 0.669, 0.3332, 0.6101], ["Ga", 0.8386, 0.6687, 0.6083], ["Ga", 0.8304, 0.1654, 0.6079], ["N", 0.1642, 0.6687, 0.5951], ["N", 0.3344, 0.0013, 0.5947], ["N", 0.1663, 0.1685, 0.5936], ["N", 0.334, 0.5009, 0.5938], ["N", 0.502, 0.8376, 0.5968], ["N", 0.4999, 0.3324, 0.5965], ["N", 0.6699, 0.6673, 0.5949], ["N", 0.83, 0.9985, 0.5943], ["N", 0.6645, 0.1669, 0.5948], ["N", 0.8316, 0.4994, 0.5947], ["N", 0.0028, 0.8367, 0.5945], ["N", 0.0007, 0.3343, 0.5961], ["Ga", 0.1656, 0.667, 0.5527], ["Ga", 0.3336, 0.9998, 0.5526], ["Ga", 0.1669, 0.1671, 0.5518], ["Ga", 0.3334, 0.4998, 0.552], ["Ga", 0.5012, 0.835, 0.5533], ["Ga", 0.5006, 0.3331, 0.5532], ["Ga", 0.6677, 0.6673, 0.5526], ["Ga", 0.8324, 0.9994, 0.5523], ["Ga", 0.6658, 0.1666, 0.5527], ["Ga", 0.8328, 0.4997, 0.5527], ["Ga", 0.0006, 0.8334, 0.5524], ["Ga", 0.0002, 0.3338, 0.553], ["N", 0.0, 0.5, 0.5386], ["N", 0.1667, 0.8333, 0.5386], ["N", 0.0, 0.0, 0.5386], ["N", 0.1667, 0.3333, 0.5386], ["N", 0.3333, 0.6667, 0.5386], ["N", 0.3333, 0.1667, 0.5386], ["N", 0.5, 0.5, 0.5386], ["N", 0.6667, 0.8333, 0.5386], ["N", 0.5, 0.0, 0.5386], ["N", 0.6667, 0.3333, 0.5386], ["N", 0.8333, 0.6667, 0.5386], ["N", 0.8333, 0.1667, 0.5386], ["Ga", 0.0, 0.5, 0.4962], ["Ga", 0.1667, 0.8333, 0.4962], ["Ga", 0.0, 0.0, 0.4962], ["Ga", 0.1667, 0.3333, 0.4962], ["Ga", 0.3333, 0.6667, 0.4962], ["Ga", 0.3333, 0.1667, 0.4962], ["Ga", 0.5, 0.5, 0.4962], ["Ga", 0.6667, 0.8333, 0.4962], ["Ga", 0.5, 0.0, 0.4962], ["Ga", 0.6667, 0.3333, 0.4962], ["Ga", 0.8333, 0.6667, 0.4962], ["Ga", 0.8333, 0.1667, 0.4962], ["N", 0.1667, 0.6667, 0.4823], ["N", 0.3333, 1.0, 0.4823], ["N", 0.1667, 0.1667, 0.4823], ["N", 0.3333, 0.5, 0.4823], ["N", 0.5, 0.8333, 0.4823], ["N", 0.5, 0.3333, 0.4823], ["N", 0.6667, 0.6667, 0.4823], ["N", 0.8333, 1.0, 0.4823], ["N", 0.6667, 0.1667, 0.4823], ["N", 0.8333, 0.5, 0.4823], ["N", 0.0, 0.8333, 0.4823], ["N", 1.0, 0.3333, 0.4823], ["Ga", 0.1667, 0.6667, 0.4398], ["Ga", 0.3333, 1.0, 0.4398], ["Ga", 0.1667, 0.1667, 0.4398], ["Ga", 0.3333, 0.5, 0.4398], ["Ga", 0.5, 0.8333, 0.4398], ["Ga", 0.5, 0.3333, 0.4398], ["Ga", 0.6667, 0.6667, 0.4398], ["Ga", 0.8333, 1.0, 0.4398], ["Ga", 0.6667, 0.1667, 0.4398], ["Ga", 0.8333, 0.5, 0.4398], ["Ga", 0.0, 0.8333, 0.4398], ["Ga", 1.0, 0.3333, 0.4398], ["N", 0.0, 0.5, 0.4259], ["N", 0.1667, 0.8333, 0.4259], ["N", 0.0, 0.0, 0.4259], ["N", 0.1667, 0.3333, 0.4259], ["N", 0.3333, 0.6667, 0.4259], ["N", 0.3333, 0.1667, 0.4259], ["N", 0.5, 0.5, 0.4259], ["N", 0.6667, 0.8333, 0.4259], ["N", 0.5, 0.0, 0.4259], ["N", 0.6667, 0.3333, 0.4259], ["N", 0.8333, 0.6667, 0.4259], ["N", 0.8333, 0.1667, 0.4259], ["Ga", 0.0, 0.5, 0.3834], ["Ga", 0.1667, 0.8333, 0.3834], ["Ga", 0.0, 0.0, 0.3834], ["Ga", 0.1667, 0.3333, 0.3834], ["Ga", 0.3333, 0.6667, 0.3834], ["Ga", 0.3333, 0.1667, 0.3834], ["Ga", 0.5, 0.5, 0.3834], ["Ga", 0.6667, 0.8333, 0.3834], ["Ga", 0.5, 0.0, 0.3834], ["Ga", 0.6667, 0.3333, 0.3834], ["Ga", 0.8333, 0.6667, 0.3834], ["Ga", 0.8333, 0.1667, 0.3834], ["N", 0.1667, 0.6667, 0.3696], ["N", 0.3333, 1.0, 0.3696], ["N", 0.1667, 0.1667, 0.3696], ["N", 0.3333, 0.5, 0.3696], ["N", 0.5, 0.8333, 0.3696], ["N", 0.5, 0.3333, 0.3696], ["N", 0.6667, 0.6667, 0.3696], ["N", 0.8333, 1.0, 0.3696], ["N", 0.6667, 0.1667, 0.3696], ["N", 0.8333, 0.5, 0.3696], ["N", 0.0, 0.8333, 0.3696], ["N", 1.0, 0.3333, 0.3696], ["H", 0.3333, 1.0, 0.3474], ["H", 0.1667, 0.1667, 0.3474], ["H", 0.3333, 0.5, 0.3474], ["H", 0.5, 0.8333, 0.3474], ["H", 0.6667, 0.6667, 0.3474], ["H", 0.6667, 0.1667, 0.3474], ["H", 0.8333, 0.5, 0.3474], ["H", 0.0, 0.8333, 0.3474], ["H", 1.0, 0.3333, 0.3474], ["Ga", 0.0029, 0.5002, 0.0007], ["Ga", 0.1683, 0.8372, 0.0008], ["Ga", 0.9975, 0.9987, 0.001], ["Ga", 0.1666, 0.3336, 0.0012], ["Ga", 0.3351, 0.6662, 0.001], ["Ga", 0.335, 0.1704, 0.001], ["Ga", 0.5032, 0.4994, 0.0005], ["Ga", 0.6641, 0.8258, 0.9975], ["Ga", 0.4971, 0.9998, 0.9975], ["Ga", 0.6687, 0.332, 0.9996], ["Ga", 0.8316, 0.6656, 0.0016], ["Ga", 0.8344, 0.1664, 0.9995], ["N", 0.168, 0.6695, 0.0138], ["N", 0.3347, 0.0025, 0.0141], ["N", 0.1654, 0.1657, 0.0142], ["N", 0.3356, 0.4983, 0.0143], ["N", 0.5018, 0.835, 0.0124], ["N", 0.5039, 0.3331, 0.0144], ["N", 0.6664, 0.6655, 0.0151], ["N", 0.8286, 0.9964, 0.013], ["N", 0.6662, 0.1638, 0.0128], ["N", 0.8348, 0.4992, 0.0136], ["N", 0.9994, 0.8333, 0.0145], ["N", 0.9992, 0.3325, 0.0149], ["Ga", 0.1667, 0.6671, 0.0563], ["Ga", 0.3341, 0.0005, 0.0562], ["Ga", 0.1665, 0.1665, 0.0564], ["Ga", 0.3339, 0.4996, 0.0564], ["Ga", 0.5012, 0.8344, 0.0553], ["Ga", 0.5009, 0.3336, 0.0564], ["Ga", 0.6664, 0.667, 0.0566], ["Ga", 0.8318, 0.9991, 0.0557], ["Ga", 0.6663, 0.1658, 0.0555], ["Ga", 0.8333, 0.4996, 0.0562], ["Ga", 1.0, 0.8335, 0.0566], ["Ga", 0.9995, 0.3329, 0.0566], ["N", 0.0, 0.5, 0.0703], ["N", 0.1667, 0.8333, 0.0703], ["N", 0.0, 0.0, 0.0703], ["N", 0.1667, 0.3333, 0.0703], ["N", 0.3333, 0.6667, 0.0703], ["N", 0.3333, 0.1667, 0.0703], ["N", 0.5, 0.5, 0.0703], ["N", 0.6667, 0.8333, 0.0703], ["N", 0.5, 0.0, 0.0703], ["N", 0.6667, 0.3333, 0.0703], ["N", 0.8333, 0.6667, 0.0703], ["N", 0.8333, 0.1667, 0.0703], ["Ga", 0.0, 0.5, 0.1127], ["Ga", 0.1667, 0.8333, 0.1127], ["Ga", 0.0, 0.0, 0.1127], ["Ga", 0.1667, 0.3333, 0.1127], ["Ga", 0.3333, 0.6667, 0.1127], ["Ga", 0.3333, 0.1667, 0.1127], ["Ga", 0.5, 0.5, 0.1127], ["Ga", 0.6667, 0.8333, 0.1127], ["Ga", 0.5, 0.0, 0.1127], ["Ga", 0.6667, 0.3333, 0.1127], ["Ga", 0.8333, 0.6667, 0.1127], ["Ga", 0.8333, 0.1667, 0.1127], ["N", 0.1667, 0.6667, 0.1266], ["N", 0.3333, 1.0, 0.1266], ["N", 0.1667, 0.1667, 0.1266], ["N", 0.3333, 0.5, 0.1266], ["N", 0.5, 0.8333, 0.1266], ["N", 0.5, 0.3333, 0.1266], ["N", 0.6667, 0.6667, 0.1266], ["N", 0.8333, 1.0, 0.1266], ["N", 0.6667, 0.1667, 0.1266], ["N", 0.8333, 0.5, 0.1266], ["N", 0.0, 0.8333, 0.1266], ["N", 1.0, 0.3333, 0.1266], ["Ga", 0.1667, 0.6667, 0.1691], ["Ga", 0.3333, 1.0, 0.1691], ["Ga", 0.1667, 0.1667, 0.1691], ["Ga", 0.3333, 0.5, 0.1691], ["Ga", 0.5, 0.8333, 0.1691], ["Ga", 0.5, 0.3333, 0.1691], ["Ga", 0.6667, 0.6667, 0.1691], ["Ga", 0.8333, 1.0, 0.1691], ["Ga", 0.6667, 0.1667, 0.1691], ["Ga", 0.8333, 0.5, 0.1691], ["Ga", 0.0, 0.8333, 0.1691], ["Ga", 1.0, 0.3333, 0.1691], ["N", 0.0, 0.5, 0.183], ["N", 0.1667, 0.8333, 0.183], ["N", 0.0, 0.0, 0.183], ["N", 0.1667, 0.3333, 0.183], ["N", 0.3333, 0.6667, 0.183], ["N", 0.3333, 0.1667, 0.183], ["N", 0.5, 0.5, 0.183], ["N", 0.6667, 0.8333, 0.183], ["N", 0.5, 0.0, 0.183], ["N", 0.6667, 0.3333, 0.183], ["N", 0.8333, 0.6667, 0.183], ["N", 0.8333, 0.1667, 0.183], ["Ga", 0.0, 0.5, 0.2255], ["Ga", 0.1667, 0.8333, 0.2255], ["Ga", 0.0, 0.0, 0.2255], ["Ga", 0.1667, 0.3333, 0.2255], ["Ga", 0.3333, 0.6667, 0.2255], ["Ga", 0.3333, 0.1667, 0.2255], ["Ga", 0.5, 0.5, 0.2255], ["Ga", 0.6667, 0.8333, 0.2255], ["Ga", 0.5, 0.0, 0.2255], ["Ga", 0.6667, 0.3333, 0.2255], ["Ga", 0.8333, 0.6667, 0.2255], ["Ga", 0.8333, 0.1667, 0.2255], ["N", 0.1667, 0.6667, 0.2393], ["N", 0.3333, 1.0, 0.2393], ["N", 0.1667, 0.1667, 0.2393], ["N", 0.3333, 0.5, 0.2393], ["N", 0.5, 0.8333, 0.2393], ["N", 0.5, 0.3333, 0.2393], ["N", 0.6667, 0.6667, 0.2393], ["N", 0.8333, 1.0, 0.2393], ["N", 0.6667, 0.1667, 0.2393], ["N", 0.8333, 0.5, 0.2393], ["N", 0.0, 0.8333, 0.2393], ["N", 1.0, 0.3333, 0.2393], ["H", 0.3333, 1.0, 0.2615], ["H", 0.1667, 0.1667, 0.2615], ["H", 0.3333, 0.5, 0.2615], ["H", 0.5, 0.8333, 0.2615], ["H", 0.6667, 0.6667, 0.2615], ["H", 0.6667, 0.1667, 0.2615], ["H", 0.8333, 0.5, 0.2615], ["H", 0.0, 0.8333, 0.2615], ["H", 1.0, 0.3333, 0.2615], ["O", 0.8712, 0.6798, 0.6482], ["O", 0.5125, 0.0878, 0.7051], ["O", 0.8312, 0.9684, 0.8894], ["Ta", 0.3468, 0.5152, 0.733], ["O", 0.7168, 0.2028, 0.9098], ["Ta", 0.1662, 0.3134, 0.8814], ["O", 0.8605, 0.744, 0.9109], ["O", 0.6163, 0.4709, 0.9142], ["Ga", 0.0063, 0.1653, 0.9434], ["O", 0.7175, 0.0299, 0.6945], ["O", 0.4392, 0.144, 0.9151], ["O", 0.193, 0.4901, 0.8613], ["Ta", 0.1809, 0.5069, 0.9369], ["O", 0.8536, 0.1801, 0.9589], ["Ga", 0.6722, 0.6773, 0.6781], ["O", 0.0201, 0.8911, 0.7476], ["Ga", 0.5162, 0.3198, 0.939], ["O", 0.0692, 0.1496, 0.9071], ["Ta", 0.9308, 0.9769, 0.7305], ["O", 0.0036, 0.1182, 0.696], ["Ta", 0.6437, 0.3032, 0.8039], ["O", 0.9716, 0.7781, 0.8032], ["O", 0.7285, 0.5062, 0.7964], ["O", 0.1602, 0.0742, 0.7923], ["O", 0.8456, 0.843, 0.6922], ["O", 0.1592, 0.868, 0.9613], ["O", 0.1294, 0.9793, 0.6903], ["Ta", 0.5924, 0.8103, 0.7716], ["O", 0.6892, 0.8213, 0.6501], ["O", 0.4617, 0.9987, 0.9583], ["O", 0.4218, 0.739, 0.7982], ["O", 0.1739, 0.8656, 0.6492], ["O", 0.9744, 0.4995, 0.6488], ["O", 0.0972, 0.067, 0.8552], ["Ta", 0.3255, 0.015, 0.6786], ["Ta", 0.6425, 0.8615, 0.8819], ["Ta", 0.8456, 0.3428, 0.933], ["O", 0.9993, 0.6002, 0.7042], ["O", 0.5345, 0.4899, 0.9614], ["O", 0.2291, 0.5722, 0.7529], ["Ga", 0.9979, 0.8506, 0.6647], ["O", 0.6503, 0.7735, 0.959], ["O", 0.798, 0.1302, 0.647], ["O", 0.5454, 0.9204, 0.9034], ["O", 0.8127, 0.3243, 0.821], ["O", 0.5, 0.5278, 0.6475], ["Ta", 0.1278, 0.8928, 0.7826], ["Ta", 0.3444, 0.5198, 0.6678], ["O", 0.1473, 0.3287, 0.9613], ["Ga", 0.8301, 0.9926, 0.6686], ["O", 0.7479, 0.9002, 0.7441], ["Ta", 0.755, 0.6598, 0.8207], ["O", 0.5888, 0.9825, 0.7834], ["O", 0.57, 0.5873, 0.833], ["Ga", 0.2348, 0.6774, 0.7882], ["Ga", 0.5502, 0.0649, 0.9234], ["O", 0.2924, 0.1408, 0.6476], ["O", 0.34, 0.8125, 0.8545], ["Ta", 0.6679, 0.6426, 0.9343], ["O", 0.5459, 0.1082, 0.8258], ["O", 0.2524, 0.5759, 0.7012], ["Ta", 0.875, 0.6088, 0.8803], ["Ta", 0.497, 0.0327, 0.7476], ["O", 0.8572, 0.7809, 0.856], ["Ta", 0.1877, 0.1831, 0.6789], ["O", 0.6927, 0.324, 0.65], ["Ta", 0.8412, 0.4865, 0.6764], ["O", 0.2771, 0.3648, 0.6988], ["O", 0.1226, 0.5808, 0.8183], ["O", 0.7927, 0.3179, 0.6978], ["O", 0.3148, 0.642, 0.646], ["O", 0.1217, 0.9506, 0.9133], ["O", 0.2038, 0.3343, 0.6483], ["O", 0.0106, 0.4855, 0.9607], ["O", 0.3127, 0.6312, 0.9622], ["O", 0.3461, 0.1928, 0.9609], ["Ga", 0.2871, 0.0278, 0.9391], ["O", 0.2769, 0.8694, 0.8033], ["O", 0.0071, 0.3496, 0.9152], ["O", 0.2825, 0.3656, 0.8115], ["O", 0.2779, 0.35, 0.754], ["O", 0.2695, 0.847, 0.7012], ["O", 0.9867, 0.9985, 0.9603], ["O", 0.0292, 0.3028, 0.7974], ["O", 0.2711, 0.4398, 0.9123], ["O", 0.9953, 0.011, 0.6467], ["O", 0.7137, 0.5408, 0.6889], ["O", 0.1386, 0.7308, 0.7588], ["O", 0.3275, 0.3264, 0.8679], ["O", 0.3415, 0.1749, 0.6984], ["Ta", 0.9971, 0.3849, 0.832], ["Ta", 0.1739, 0.6555, 0.8675], ["O", 0.8681, 0.5022, 0.9135], ["O", 0.4613, 0.8474, 0.7409], ["O", 0.8378, 0.6825, 0.9615], ["O", 0.0116, 0.1307, 0.7538], ["O", 0.494, 0.6132, 0.6975], ["Ta", 0.1745, 0.6795, 0.7212], ["Ga", 0.9917, 0.8388, 0.9437], ["Ga", 0.4297, 0.4074, 0.8356], ["O", 0.9699, 0.5051, 0.8633], ["O", 0.6029, 0.8887, 0.8432], ["O", 0.4874, 0.0384, 0.6512], ["O", 0.6801, 0.3244, 0.959], ["O", 0.9973, 0.25, 0.8563], ["O", 0.7476, 0.5194, 0.8514], ["Ta", 0.9972, 0.9481, 0.882], ["O", 0.0647, 0.7551, 0.8726], ["O", 0.5946, 0.6933, 0.9002], ["O", 0.7115, 0.7825, 0.7965], ["O", 0.4879, 0.2993, 0.8179], ["Ta", 0.6724, 0.152, 0.6771], ["Ta", 0.4665, 0.9195, 0.8225], ["Ta", 0.156, 0.245, 0.7852], ["O", 0.6095, 0.2189, 0.7671], ["O", 0.3293, 0.0076, 0.7552], ["O", 0.1973, 0.6431, 0.9074], ["O", 0.5049, 0.6243, 0.7549]]}, "definitions": "The barrier for holes is the channel's valence edge less the insulator's, and that for electrons is the insulator's conduction edge less the channel's. By our own rule, the glass's valence edge passes over one filled level for every 20 anions, which in oxides usually puts it 0.2 to 0.7 eV under the highest, and with nitrogen can put it further. Its conduction edge passes over up to as many empty levels that are spread over fewer than ten atoms.", "run_times": ["r²SCAN and HSE06 on the channel's crystal (4 atoms): 11 s on 16 vCPUs (Intel Xeon).", "melt, quench and vibrations of the glass with PET-MAD, 6 runs (96 atoms): 1,334 to 1,470 s each on 4 vCPUs (AMD EPYC).", "r²SCAN relaxation of the glass in the DFT code, 6 runs (96 atoms): 262 to 1,346 s each on 16 vCPUs (Intel Xeon).", "levels of the glass in the DFT code, once with HSE06 and twice with dielectric-dependent PBE0, 6 runs (96 atoms): 199 to 404 s each on 16 vCPUs (AMD EPYC).", "melt and quench of the insulator on the channel with PET-MAD, 10 runs (286 atoms): 1,028 to 1,871 s each on 16 vCPUs (AMD EPYC, Intel Xeon).", "r²SCAN relaxation of the stack in the DFT code, 10 runs (376 atoms): 336 to 898 s each on 16 vCPUs (AMD EPYC, Intel Xeon)."]}